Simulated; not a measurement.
{"formula": "Nb3SI7", "space_group": "P2_1/c", "property": "electric field gradients and quadrupole couplings", "method": {"name": "r²SCAN+rVV10", "program": "dft", "known_error": "In our tests on 74 crystals, 83 quadrupole couplings of various elements lay typically 10% from the measured ones, and within 25% four times in five, though small ones can be far off."}, "notes": ["The gradients are for atoms at rest. Vzz is the tensor's principal value of largest size. A coupling is the size of eQVzz/h, for the isotope's tabulated quadrupole moment Q (Stone, IAEA, INDC(NDS)-0833, 2021). A site's number counts its element's sites in the structure's order.", "Spin–orbit coupling is left out, which can move the gradients at and beside I. In our tests it moved some heavy elements' by next to nothing, and Bi's in Bi₂Se₃ by over half.", "The remaining notes are on the crystal's structure and ground state.", "A real form can lie above another if it is made at high pressure or temperature. DFT can also misrank two forms, as r²SCAN puts rutile above anatase, and hcp Co above bcc."], "caution": "The crystal's structure or ground state is in some doubt; see the notes after the results.", "structure": {"cell": {"a": 15.626, "b": 12.502, "c": 7.865, "beta": 99.9}, "sites": [["Nb", "4e", 0.1386, 0.0022, 0.0823], ["Nb", "4e", 0.2923, 0.6101, 0.6334], ["Nb", "4e", 0.2946, 0.1104, 0.1567], ["S", "4e", 0.2452, 0.0111, 0.8944], ["I", "4e", 0.0192, 0.0051, 0.7603], ["I", "4e", 0.1346, 0.7253, 0.576], ["I", "4e", 0.1386, 0.2291, 0.1124], ["I", "4e", 0.2359, 0.5101, 0.921], ["I", "4e", 0.3695, 0.7188, 0.3713], ["I", "4e", 0.3773, 0.2434, 0.933], ["I", "4e", 0.4533, 0.5047, 0.7317]], "relaxed_in": "r²SCAN+rVV10", "starting_structure": "a measured one from the Crystallography Open Database"}, "values": {"sites": {"Nb1": {"Vzz_1e21_V_per_m2": -15.5, "asymmetry": 0.24, "isotope": "93Nb", "quadrupole_coupling_size_MHz": 120, "highest_NQR_line_MHz": 19.9}, "Nb2": {"Vzz_1e21_V_per_m2": -14.4, "asymmetry": 0.48, "isotope": "93Nb", "quadrupole_coupling_size_MHz": 112, "highest_NQR_line_MHz": 18.2}, "Nb3": {"Vzz_1e21_V_per_m2": -14.7, "asymmetry": 0.39, "isotope": "93Nb", "quadrupole_coupling_size_MHz": 114, "highest_NQR_line_MHz": 18.8}, "S": {"Vzz_1e21_V_per_m2": -4.82, "asymmetry": 0.1, "isotope": "33S", "quadrupole_coupling_size_MHz": 8.08, "highest_NQR_line_MHz": 4.05}, "I1": {"Vzz_1e21_V_per_m2": -26.7, "asymmetry": 0.61, "Vzz_axis": "along b", "isotope": "127I", "quadrupole_coupling_size_MHz": 444, "highest_NQR_line_MHz": 125}, "I2": {"Vzz_1e21_V_per_m2": 22.4, "asymmetry": 0.34, "Vzz_axis": "at 30° to its shortest bond (to Nb)", "isotope": "127I", "quadrupole_coupling_size_MHz": 373, "highest_NQR_line_MHz": 109}, "I3": {"Vzz_1e21_V_per_m2": 22.1, "asymmetry": 0.42, "Vzz_axis": "at 30° to its shortest bond (to Nb)", "isotope": "127I", "quadrupole_coupling_size_MHz": 368, "highest_NQR_line_MHz": 107}, "I4": {"Vzz_1e21_V_per_m2": 16.0, "asymmetry": 0.04, "Vzz_axis": "along c", "isotope": "127I", "quadrupole_coupling_size_MHz": 265, "highest_NQR_line_MHz": 79.6}, "I5": {"Vzz_1e21_V_per_m2": 35.7, "asymmetry": 0.77, "Vzz_axis": "at 21° to its shortest bond (to Nb)", "isotope": "127I", "quadrupole_coupling_size_MHz": 593, "highest_NQR_line_MHz": 163}, "I6": {"Vzz_1e21_V_per_m2": 35.1, "asymmetry": 0.78, "Vzz_axis": "at 20° to its shortest bond (to Nb)", "isotope": "127I", "quadrupole_coupling_size_MHz": 585, "highest_NQR_line_MHz": 160}, "I7": {"Vzz_1e21_V_per_m2": 22.6, "asymmetry": 0.36, "Vzz_axis": "at 29° to its shortest bond (to Nb)", "isotope": "127I", "quadrupole_coupling_size_MHz": 375, "highest_NQR_line_MHz": 110}}}, "ground_state": {"method": "r²SCAN+rVV10", "program": "dft", "energy_above_hull_meV_per_atom": 12, "magnetic_order": "none"}, "notes_on_the_results": {"notes": ["By Löwdin's projections, I1's p orbital along the axis of Vzz holds 1.89 electrons, and the two across it 1.70 each on average; I5's p orbital along the axis of Vzz holds 1.60 electrons, and the two across it 1.85 each on average; I6's p orbital along the axis of Vzz holds 1.60 electrons, and the two across it 1.85 each on average. These counts move charge from anions to cations, so they compare only between sites with like neighbours, and to about 0.03 electron. In our tests such counts followed large changes of a gradient, but not always those of about 10%.", "The remaining notes are on the crystal's structure and ground state.", "The crystal lies 12 meV per atom above another structure of this formula, one built by analogy with a form of Nb₃TeI₇, in space group P6_3mc.", "At its size, the gap in r²SCAN+rVV10 is typically 20 to 40% too narrow, by our tests, and can be under half the real one."]}, "run_times": {"this_property": ["r²SCAN+rVV10 single point with electric field gradients (44 atoms, 36 k-points): 2.5 min on 16 vCPUs (Intel Xeon).", "r²SCAN+rVV10 single point (44 atoms, 36 k-points): 2.8 min on 16 vCPUs (Intel Xeon).", "Together these used 85 vCPU-minutes."]}}